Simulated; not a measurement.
{"formula": "In2Te5", "space_group": "Cc", "property": "infrared spectrum", "method": {"name": "r²SCAN+rVV10, from the harmonic vibrations at Γ and the Born charges, with the response to a field in r²SCAN", "program": "dft", "known_error": "In our tests of r²SCAN on 200 measured infrared and Raman lines of 41 crystals, half of the frequencies were within 1.6% and nine in ten within 7%, soft ones worst, but no intensity was compared with a measurement."}, "notes": ["By symmetry, the optical modes are 19A′ + 20A″, seen in both Raman and infrared spectra.", "The lines are at their harmonic, transverse frequencies. Stability away from Γ wasn't calculated. Only some are described one by one, mostly the strongest. Intensities are areas, averaged over directions and for a mole of the formula as it's written. A relative one has the largest as 100. Brackets give the direction of the field that is absorbed. Only the main shares of the kinetic energy are given. A line with no motion named may still stretch bonds.", "The values leave out spin–orbit coupling.", "The remaining notes are on the crystal's structure and ground state.", "Without spin–orbit coupling, a narrow gap in r²SCAN+rVV10 of a compound of Sb, Te, Hg or Tl can be too wide as well as too narrow."], "caution": "Some of these results are doubtful; see the notes after them.", "structure": {"cell": {"a": 4.338, "b": 16.612, "c": 13.643, "beta": 91.4}, "sites": [["In", "4a", 0, 0.0025, 0], ["In", "4a", 0.0141, 0.3848, 0.1695], ["Te", "4a", 0.0149, 0.0099, 0.7114], ["Te", "4a", 0.0264, 0.3064, 0.5896], ["Te", "4a", 0.4625, 0.3408, 0.4364], ["Te", "4a", 0.4863, 0.2699, 0.7405], ["Te", "4a", 0.4949, 0.1026, 0.4582]], "relaxed_in": "r²SCAN+rVV10", "starting_structure": "a calculated one from the Materials Project"}, "values": {"infrared_active_lines": 39, "strongest_line_cm-1": 53, "its_intensity_km_per_mol": 450, "total_intensity_km_per_mol": 1341, "highest_polar_longitudinal_frequency_cm-1": 204, "lines": [{"frequency_cm-1": 18, "symmetry": "A″ (∥ b)", "relative_intensity": 0, "raman_active": true, "kinetic_energy": "Te 64%, In 36%"}, {"frequency_cm-1": 33, "symmetry": "A′ (⊥ b)", "relative_intensity": 15, "raman_active": true, "kinetic_energy": "Te 76%, In 24%"}, {"frequency_cm-1": 51, "symmetry": "A′ (⊥ b)", "relative_intensity": 12, "raman_active": true, "kinetic_energy": "Te 52%, In 48%"}, {"frequency_cm-1": 53, "symmetry": "A′ (⊥ b)", "relative_intensity": 100, "raman_active": true, "kinetic_energy": "Te 90%", "motion": "stretches Te–Te"}, {"frequency_cm-1": 109, "symmetry": "A″ (∥ b)", "relative_intensity": 12, "raman_active": true, "kinetic_energy": "Te 88%"}, {"frequency_cm-1": 116, "symmetry": "A′ (⊥ b)", "relative_intensity": 17, "raman_active": true, "kinetic_energy": "Te 95%", "motion": "stretches Te–Te"}, {"frequency_cm-1": 139, "symmetry": "A′ (⊥ b)", "relative_intensity": 43, "raman_active": true, "kinetic_energy": "Te 52%, In 48%", "motion": "stretches In–Te"}, {"frequency_cm-1": 159, "symmetry": "A′ (⊥ b)", "relative_intensity": 24, "raman_active": true, "kinetic_energy": "Te 54%, In 46%", "motion": "stretches In–Te"}, {"frequency_cm-1": 193, "symmetry": "A″ (∥ b)", "relative_intensity": 26, "raman_active": true, "kinetic_energy": "In 57%, Te 43%", "motion": "stretches In–Te"}, {"frequency_cm-1": 203, "symmetry": "A′ (⊥ b)", "relative_intensity": 0, "raman_active": true, "kinetic_energy": "In 67%, Te 33%", "motion": "stretches In–Te"}], "all_absorbing_lines_cm-1": [18, 20, 33, 33, 34, 36, 37, 39, 40, 51, 51, 53, 66, 66, 70, 82, 82, 91, 93, 108, 109, 116, 118, 125, 125, 130, 132, 139, 139, 140, 142, 143, 144, 159, 168, 193, 193, 202, 203], "their_relative_intensities": [0, 0, 9, 15, 0, 0, 2, 0, 0, 12, 0, 100, 0, 0, 0, 0, 5, 1, 2, 4, 12, 17, 0, 1, 0, 0, 5, 0, 43, 8, 2, 1, 7, 24, 0, 26, 0, 0, 0]}, "ground_state": {"method": "r²SCAN+rVV10", "program": "dft", "energy_above_hull_meV_per_atom": 0, "magnetic_order": "none"}, "notes_on_the_results": {"notes": ["The Born charges, as means over directions and each element's atoms, are 2.62 for In and −1.05 for Te.", "The lowest vibration at Γ, at 18 cm⁻¹, is too near zero to tell whether the crystal would distort."]}, "run_times": {"this_property": ["r²SCAN+rVV10 finite-difference Γ-point phonons with their ground state, 2 runs (14 atoms): 30 min (81 k-points) and 63 min (180 k-points) on 16 vCPUs (AMD EPYC).", "r²SCAN DFPT permittivity and Born charges with their ground state (14 atoms, 81 k-points, 864-point k-mesh for the field's response in a reduced basis): 17 min on 32 vCPUs (Intel Xeon).", "Together these used 34 vCPU-hours."]}}